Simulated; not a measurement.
{"fragment": "SiIOC(CH3)(CHC(CH3)(O))", "formula": "SiC5H7O2I", "face": "NiSi₂(111)", "about": "Part of a network of reactions for the thermal atomic layer deposition of NiSi2 on itself. The slab was cut from the crystal at rev-vdW-DF2's lattice (a = 5.437 Å), and is 10.9 Å thick, with its lowest 50% of atoms held and Si outermost. In rev-vdW-DF2 it had the lowest surface energy of 18 endings of 9 low-index faces that aren't polar, each in its smallest cell, at chemical potentials midway between those of the film's equilibria with its two neighbouring solids. In rev-vdW-DF2's tests of this slab with Cl, CO and an adatom, a finer k-mesh than the energies' moved an energy of adsorption by up to 0.02 eV (2.5%), a wider cell (where the site was the same) by 0.009 eV (1.1%), and more held layers by 0.01 eV (1.2%), where the percentages are of those energies' mean size.", "method": "Plane-wave PAW DFT. rev-vdW-DF2 made the structures and vibrations, from starts that learned potentials proposed, and r²SCAN+rVV10, optB88-vdW and RPBE are single points on those structures. optB88-vdW is close kin to rev-vdW-DF2, so their agreement shows little, and RPBE has no dispersion, so it binds large fragments too weakly. A star marks what is adsorbed. Each fragment is alone in its cell on a clean face, where a film that grows is crowded and rough. Energies are electronic, with no zero-point energy unless they say so. The slab is Ni36Si72, with its lowest 54 atoms held, in a cell of 1.15 nm² by 27.5 Å, with a dipole correction. Its k-mesh is 2×2 shifted for structures and 3×3 shifted for energies, which are extrapolated from a Gaussian smearing of 0.2 eV. Each energy had a search for lower electronic states. rev-vdW-DF2's also tested for a magnet, and the other methods have spin only where it found one. Free molecules and solids were relaxed in rev-vdW-DF2 too, in cells and meshes of their own, and each method has one cutoff for them and the slab. Atoms count as bonded within 1.22 times the sum of their covalent radii plus 0.1 Å, and hollows of different stacking aren't told apart. Wavenumbers are with the slab held still, so by the reduced mass the stretch of a bond to one of its atoms is too low, by up to about half where that atom is much the lighter.", "search": "The learned potential PET-MAD relaxed 112 starts, which were made by docking it at random sites. It then tried 96 changes to the lowest. Another learned potential relaxed 144 more starts. DFT relaxed 4 of the proposed structures.", "known_errors": ["Against 9 binding energies of H, O and small molecules on Ru, Rh and Ir, derived from measurements, the mean absolute error was 0.33 eV (29% of the mean size) in rev-vdW-DF2, 0.49 (43%) in r²SCAN+rVV10, 0.33 (29%) in optB88-vdW and 0.29 (25%) in RPBE. In rev-vdW-DF2, all of them were too strong. RPBE's error is mostly that of NH₃ and two alkanes, which it binds too weakly or not at all. In rev-vdW-DF2, 7 differences between them of over 0.2 eV (0.61 on average) were 25% off, and 100% had the right sign. So rev-vdW-DF2 missed our pass mark (0.2 eV and 25%, with differences under 50% off and 85% right in sign). Trends between faces are barely tested. No measured case had a halogen, a precursor or a large ligand, or was on Mo or a compound.", "A random 75 early fragments were searched again, about three times as hard and from another seed. In rev-vdW-DF2 that found a state over 0.1 eV lower (3% of a mean formation energy) in 6 of them, by at most 0.8 eV. The larger ones among them had had about 50 to 65 starts on PET-MAD, where later ones have 112."], "first_starts_that_became_something_else_on_PET-MAD": {"cyclo[C(CH3)CHC(CH3)OSiIO]*": 10, "SiOC(CH3)(CHC(CH3)(O))* + I*": 6, "acac* + SiI*": 3, "cyclo[C(CH3)CHC(CH3)OSiO]* + I*": 3, "others": 5}, "formation_energy_eV": {"reaction": "5 CH4(g) + 2 H2O(g) + SiH4(g) + HI(g) → SiIOC(CH3)(CHC(CH3)(O))* + 11 H2(g)", "rev-vdW-DF2": 2.32, "r²SCAN+rVV10": 2.76, "optB88-vdW": 2.09, "RPBE": 5.06, "range": "2.97 eV, 97% of their mean size (0.67 eV without RPBE)", "signs": "agree"}, "in_rev-vdW-DF2": {"bonded": "O to 1 Si; C to 1 Si; Si to 1 Ni and 2 Si", "bonds_to_the_slab_Å": {"O6–Si(s)": [1.7], "C9–Si(s)": [2.02], "Si15–Ni(s)": [2.37], "Si15–Si(s)": [2.39, 2.55]}, "own_bonds_Å": {"C1–C5": 1.49, "C5–O6": 1.38, "C5–C7": 1.35, "C7–C9": 1.5, "C9–C10": 1.53, "C9–O14": 1.45, "O14–Si15": 1.65, "Si15–I16": 2.51}, "bader_charge_e": -1.19, "bader_charges_e": {"C1": 0.03, "C5": 0.5, "O6": -1.35, "C7": -0.02, "C9": -0.05, "C10": 0.02, "O14": -1.31, "Si15": 1.32, "I16": -0.43}, "work_function_eV": {"clean": 4.74, "with_it": 4.65}, "d_band_centre_of_the_bonded_atoms_when_clean_eV": -2.67, "largest_move_of_a_slab_atom_Å": 0.15, "poses_and_their_eV_above_it_on_the_structures_mesh": [["O to 1 Si; C to 1 Si; Si to 1 Ni and 2 Si", 0.0], ["O to 1 Si; C to 1 Si; Si to 1 Ni and 1 Si", 0.15], ["O to 1 Si; C to 1 Si; Si to 1 Ni and 2 Si", 0.18], ["O to 1 Si; C to 1 Si; Si to 2 Si", 0.19]], "structure_Å": "C1 0.00 0.00 3.12; H2 -0.18 -0.78 2.35; H3 0.84 -0.35 3.74; H4 -0.90 0.09 3.74; C5 0.35 1.30 2.46; O6 1.50 1.24 1.71; C7 -0.37 2.43 2.61; H8 -1.25 2.33 3.25; C9 -0.13 3.81 2.08; C10 -1.13 4.79 2.70; H11 -2.16 4.50 2.48; H12 -0.97 4.80 3.79; H13 -0.97 5.81 2.32; O14 1.19 4.27 2.46; Si15 2.21 5.16 1.50; I16 3.75 6.23 3.16; Si(s) 1.61 0.70 0.10; Si(s) -0.32 3.85 0.07; Ni(s) 1.60 4.98 -0.78; Si(s) 3.61 3.88 0.04; Si(s) 1.62 7.22 0.13"}, "run_times": ["a search for a fragment's poses with the learned potential PET-MAD (124 atoms): 1,509 s on 16 vCPUs (AMD EPYC).", "relaxations with a learned potential, and not DFT (124 atoms): 54 s on one shared H100.", "rev-vdW-DF2 relaxation of a slab, 5 runs (108 to 124 atoms): 33 to 247 s each on 16 vCPUs (AMD EPYC, Intel Xeon).", "rev-vdW-DF2 single point on a slab, with a search for lower electronic states, 3 runs (108 to 124 atoms): 26 to 521 s each on 16 vCPUs (AMD EPYC, Intel Xeon).", "r²SCAN+rVV10 single point on a slab, with a search for lower electronic states, 2 runs (108 to 124 atoms): 128 to 399 s each on 16 vCPUs (AMD EPYC, Intel Xeon).", "optB88-vdW single point on a slab, with a search for lower electronic states, 2 runs (108 to 124 atoms): 47 to 106 s each on 16 vCPUs (AMD EPYC, Intel Xeon).", "RPBE single point on a slab, with a search for lower electronic states, 2 runs (108 to 124 atoms): 45 to 51 s each on 16 vCPUs (AMD EPYC).", "rev-vdW-DF2 force constants of an adsorbate by finite differences in the DFT code, 3 runs (124 atoms): 654 to 2,098 s each on 16 vCPUs (AMD EPYC, Intel Xeon)."]}